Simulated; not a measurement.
{"subject": "Diffusion of one Pb adatom on bare anatase TiO₂(101)", "series": ["Adatoms on bare anatase TiO₂(101), in which the adatom changes", "Pb adatoms on bare faces of compounds and semiconductors, in which the substrate changes"], "substrate": "The cell has Ti₄₈O₉₆ and one adatom, in 11.33 × 10.25 Å at 90°, and is 28.3 Å high. The slab was cut from the bulk crystal, with 4 corrugated layers, of which the lowest is held. Its back is bare. Its lattice constants are r²SCAN+rVV10's. The clean slab was relaxed in each semilocal method, also from one random shake, which found nothing lower by over 0.02 eV.", "method": {"r²SCAN+rVV10": "Plane-wave PAW in the DFT code, with a cutoff of 570 eV (the middle of a smooth one), 2 × 2 k-points shifted off Γ, Gaussian smearing of 0.01 eV extrapolated to zero, and a dipole correction. Spin is collinear, with a free moment. Each site and saddle is converged to 0.03 eV/Å on DFT's own forces, and each saddle's DFT curvature along its path is negative or nearly zero, unless a doubt says otherwise. Forces had an SCF tolerance of 1e-6 eV an atom, which is looser than the default. Each energy had the default, and the program's search for lower electronic states.", "rev-vdW-DF2": "Converged in the same way in the same cell, with a cutoff of 510 eV. r²SCAN+rVV10's points didn't give its barriers, so it had a search of its own, from those paths.", "PBEsol": "Converged in the same way in the same cell, with a cutoff of 510 eV. r²SCAN+rVV10's points didn't give its barriers, so it had a search of its own, from those paths.", "HSE06+D3(BJ)": "Single points on r²SCAN+rVV10's structures, at 510 eV, with the search for lower electronic states. D3 has its published weights, under which its coefficients can jump along a path, so the barriers are HSE06's without it. Only each route's highest saddle was repeated.", "search": "The learned potential PET-MAD-S v1.6.0 and then PET-OMat-S v1.0.0, corrected to this case's 209 r²SCAN+rVV10 points, proposed the structures. From 14 unlike places it found 6 sites and traced 14 paths between sites. Exchange with the surface's atoms isn't covered. Every energy here is DFT's, but which sites a saddle joins, and the stability of each point in other directions, rest on that corrected potential. One more round let routes stop at minima beneath the surface that lie above the lowest site, and gave no clearly lower route on the corrected potential.", "left_out": "The energies have no zero-point or thermal part, and no spin–orbit coupling. The cell is neutral, and the surface has no defects but those named."}, "known_errors": ["Against 87 measured barriers on flat faces, mostly of metals, r²SCAN+rVV10's median error is 26% (0.08 eV), more often too high than too low, which misses our mark of 20%. Between cases that share an adatom or a substrate and differ by over 0.1 eV, it has the right order in 169 of 186 pairs, with a mean error of 47% of the mean difference. The measurements have errors too, and those of different laboratories sometimes differ severalfold. Only 9 of them aren't on metals (Ge(001), Si(001), TiO2(110), graphene), and there the median error is 31% (0.09 eV), or 26% in PBEsol.", "Against 26 measured adsorption energies of metal atoms, nearly all on metals, r²SCAN+rVV10's median error is 26% (0.53 eV; always guessing the measured median gives 15%), and it binds too strongly in 21. That misses our mark of 10%.", "A harder search from other starts, begun on another potential, was made for 19 random cases of this sort (4 slower ones, on the less symmetric faces above all, had not ended, and may do worse). It changed 1 of 18 barriers by over 0.03 eV (+0.12 eV), and 3 more had a value in only one of the searches. Rearranged structures are only met by chance, and it met one over 0.1 eV below the usual search's lowest in 4 of those cases. In one its lowest site was 0.1 eV (3%) lower.", "Thicker or wider slabs of this sort weren't tried with an adatom."], "meanings": "An adsorption energy is from the clean slab and the free atom, and is negative where the atom binds. A barrier for hopping is the highest saddle on the lowest route that was found from the adatom's lowest site to a copy of it, less that site's energy. A structure counts as rearranged, and not as a site, if an atom of the slab has left its place, or if the adatom lies over 2 Å below where it would touch the slab from above (by covalent radii).", "doubts": ["Some of these results are doubtful; see the notes after them."], "energies_eV": {"barrier for hopping, in the easiest direction": {"r²SCAN+rVV10": 0.695, "rev-vdW-DF2": 0.728, "PBEsol": 0.874, "HSE06": 0.389}, "barrier for hopping, in any other direction": {"r²SCAN+rVV10": 1.081, "rev-vdW-DF2": 1.009, "PBEsol": 1.149, "HSE06": 0.707}, "adsorption energy": {"r²SCAN+rVV10": -2.245, "rev-vdW-DF2": -2.384, "PBEsol": -2.541, "HSE06+D3(BJ)": -1.726}}, "agreement_between_methods": ["The barrier for hopping spans 0.485 eV among these 4 methods, or 72% of their mean size.", "The adsorption energy spans 0.815 eV among these 4 methods, or 37% of their mean size.", "They agree on the sign of each energy that more than one of them gives."], "rates_per_second": {"about": "At 25, 100, 250 and 400 °C, for crossing one copy of that saddle from the site that its barrier counts from, by transition-state theory with no tunnelling or recrossing. Every method takes r²SCAN+rVV10's prefactors, which treat the adatom alone, on a held slab, as a quantum harmonic oscillator. The prefactors haven't been checked against measurements, and an error of 0.1 eV in a barrier changes a rate 49-fold at 25 °C and 5.6-fold at 400 °C.", "hopping, in the easiest direction": {"prefactor": "5.5e12, 5.5e12, 5.4e12, 5.4e12 (from vibrations of 2.1, 3.5 and 4.1 THz at the site, and 1.6 and 3.5 THz across the saddle)", "r²SCAN+rVV10": "9.8e0, 2.2e3, 1.1e6, 3.4e7", "rev-vdW-DF2": "2.7e0, 8.0e2, 5.3e5, 1.9e7", "PBEsol": "9.3e-3, 8.6e0, 2.1e4, 1.5e6", "HSE06": "1.5e6, 3.0e7, 9.7e8, 6.6e9", "fastest_over_slowest": "1.6e8, 3.6e6, 4.7e4, 4.3e3"}, "hopping, in any other direction": {"prefactor": "1.0e13, 1.0e13, 1.0e13, 1.0e13 (from vibrations of 2.1, 3.5 and 4.1 THz at the site, and 0.8 and 3.5 THz across the saddle)", "r²SCAN+rVV10": "5.6e-6, 2.6e-2, 4.0e2, 8.3e4", "rev-vdW-DF2": "9.2e-5, 2.4e-1, 2.0e3, 2.9e5", "PBEsol": "3.9e-7, 3.1e-3, 8.8e1, 2.6e4", "HSE06": "1.2e1, 2.9e3, 1.6e6, 5.2e7", "fastest_over_slowest": "3.0e7, 9.3e5, 1.8e4, 2.0e3"}}, "routes_in_r²SCAN+rVV10": {"barrier for hopping, in the easiest direction": "The route runs along [010]. On the corrected potential the route has 3 moves, of 0.3, 3.8 and 0.3 Å, and advances by (-3.8, 0.0) Å.", "barrier for hopping, in any other direction": "The route runs across [010]. On the corrected potential the route has 6 moves, of 0.3, 2.1, 3.1, 2.0, 1.1 and 0.3 Å, and advances by (1.9, 5.1) Å."}, "sites_and_saddles_in_r²SCAN+rVV10": {"lowest site": {"nearest_neighbours_A": "1 O at 2.21, 1 O at 2.22, 1 O at 2.32, 1 O at 3.32, 2 Ti at 3.34, 2 O at 3.47, 1 Ti at 3.49, 2 Ti at 3.65", "height_over_the_clean_slab's_outermost_atom_A": 1.1, "most_displaced_atom_of_the_slab": "O, by 0.34 Å", "adatom's_Bader_charge_e": 1.36, "adatom's_Hirshfeld_moment_muB": 0.0, "highest_filled_and_lowest_empty_level_at_the_sampled_k_points_from_the_vacuum_eV": {"r²SCAN+rVV10": [-3.65, -3.48], "HSE06+D3(BJ)": [-3.41, -3.04]}, "atoms_around_the_adatom_A": "Pb 0.00 0.00 0.00; O 1.80 -0.80 -1.01; O -1.80 -0.80 -1.01; O 0.00 0.78 -2.19; O 0.00 -2.81 -1.77; Ti 1.95 0.52 -2.66; Ti -1.95 0.52 -2.66; O 1.89 2.30 -1.78; O -1.89 2.30 -1.78; Ti 0.00 2.86 -2.00; Ti 1.92 -2.35 -2.02; Ti -1.92 -2.35 -2.02; O 1.93 -1.34 -3.48; O -1.93 -1.34 -3.48"}, "saddle of the hop in the easiest direction": {"energy_over_the_lowest_site_eV": 0.695, "nearest_neighbours_A": "1 O at 2.22, 1 O at 2.68, 1 O at 3.02, 1 Ti at 3.19, 1 O at 3.21, 1 Ti at 3.28", "height_over_the_clean_slab's_outermost_atom_A": 1.44, "most_displaced_atom_of_the_slab": "Ti, by 0.22 Å", "adatom's_Bader_charge_e": 0.86, "adatom's_Hirshfeld_moment_muB": -0.64, "highest_filled_and_lowest_empty_level_at_the_sampled_k_points_from_the_vacuum_eV": {"HSE06+D3(BJ)": [-3.59, -3.37]}, "adatom's_rough_share_of_the_motion_along_the_path": 0.94, "atoms_around_the_adatom_A": "Pb 0.00 0.00 0.00; O 0.99 -1.39 -1.42; O 1.12 1.51 -1.91; O -0.76 0.17 -2.92; Ti -0.80 2.12 -2.25; O -2.52 -1.38 -1.43; Ti 1.14 -0.21 -3.07; O -2.66 1.61 -2.12; Ti -2.65 -0.22 -2.92; Ti 1.11 -3.02 -2.34; O -0.78 3.72 -1.41; O 2.98 0.14 -2.85; O -0.77 -3.51 -2.10"}, "saddle of the hop in another direction": {"energy_over_the_lowest_site_eV": 1.081, "nearest_neighbours_A": "1 O at 2.22, 1 O at 3.01, 1 Ti at 3.08, 1 O at 3.37, 1 Ti at 3.37, 1 O at 3.38, 1 Ti at 3.63", "height_over_the_clean_slab's_outermost_atom_A": 1.58, "most_displaced_atom_of_the_slab": "Ti, by 0.13 Å", "adatom's_Bader_charge_e": 0.8, "adatom's_Hirshfeld_moment_muB": 0.65, "highest_filled_and_lowest_empty_level_at_the_sampled_k_points_from_the_vacuum_eV": {"HSE06+D3(BJ)": [-3.6, -3.47]}, "adatom's_rough_share_of_the_motion_along_the_path": 0.93, "atoms_around_the_adatom_A": "Pb 0.00 0.00 0.00; O 0.26 0.01 -2.21; O -1.56 2.06 -1.56; Ti -1.74 0.49 -2.50; O 2.11 2.09 -1.58; Ti 2.22 0.52 -2.49; O 0.25 -2.98 -1.57; Ti 0.26 -1.87 -3.10; O -1.62 -1.44 -2.97; O 2.13 -1.45 -2.97"}, "other site 1": {"energy_over_the_lowest_site_eV": 0.069, "nearest_neighbours_A": "2 O at 2.31, 1 O at 2.98, 1 O at 3.44, 2 Ti at 3.57, 1 Ti at 3.66, 2 O at 3.70, 2 Ti at 3.75", "height_over_the_clean_slab's_outermost_atom_A": 1.42, "most_displaced_atom_of_the_slab": "O, by 0.16 Å", "adatom's_Bader_charge_e": 0.82, "adatom's_Hirshfeld_moment_muB": 0.67, "cell's_moment_muB": 2.0, "highest_filled_and_lowest_empty_level_at_the_sampled_k_points_from_the_vacuum_eV": {"r²SCAN+rVV10": [-4.09, -3.99]}, "atoms_around_the_adatom_A": "Pb 0.00 0.00 0.00; O -1.73 -0.63 -1.39; O 1.73 -0.63 -1.40; O 0.00 0.92 -2.84; O 0.00 -2.73 -2.09; Ti -1.90 0.59 -2.96; Ti 1.90 0.59 -2.96; Ti 0.00 2.90 -2.24; O -1.89 2.38 -2.11; O 1.90 2.38 -2.11; Ti -1.90 -2.25 -2.32; Ti 1.90 -2.25 -2.32"}, "other site 2": {"energy_over_the_lowest_site_eV": 0.517, "nearest_neighbours_A": "1 O at 2.27, 1 O at 2.37, 1 Ti at 3.22, 2 O at 3.50, 2 Ti at 3.56", "height_over_the_clean_slab's_outermost_atom_A": 1.55, "most_displaced_atom_of_the_slab": "Ti, by 0.22 Å", "adatom's_Bader_charge_e": 0.8, "adatom's_Hirshfeld_moment_muB": 0.7, "atoms_around_the_adatom_A": "Pb 0.00 0.00 0.00; O 0.00 -1.69 -1.51; O 0.00 1.22 -2.03; Ti 0.00 -0.54 -3.18; O -1.86 -0.15 -2.96; O 1.86 -0.15 -2.96; Ti -1.92 1.81 -2.38; Ti 1.93 1.81 -2.38; Ti 0.00 -3.32 -2.41; O -1.88 3.40 -1.52; O 1.89 3.40 -1.52"}}, "in_the_other_searches": {"rev-vdW-DF2": {"lowest site": {"nearest_neighbours_A": "2 O at 2.23, 1 O at 2.35, 1 O at 3.37, 2 Ti at 3.37, 2 O at 3.44, 1 Ti at 3.48, 2 Ti at 3.68", "size_of_the_adatom's_moment_muB": 0.0}, "saddle of the easiest hop": {"nearest_neighbours_A": "1 O at 2.23, 1 O at 2.66, 1 O at 3.01, 1 O at 3.16, 1 Ti at 3.18, 1 Ti at 3.30", "size_of_the_adatom's_moment_muB": 0.59}}, "PBEsol": {"lowest site": {"nearest_neighbours_A": "2 O at 2.22, 1 O at 2.31, 1 O at 3.32, 2 Ti at 3.33, 2 O at 3.48, 1 Ti at 3.50, 2 Ti at 3.65", "size_of_the_adatom's_moment_muB": 0.0}, "saddle of the easiest hop": {"nearest_neighbours_A": "1 O at 2.17, 1 O at 2.39, 1 O at 2.72, 1 Ti at 3.11, 1 Ti at 3.16", "size_of_the_adatom's_moment_muB": 0.32}}}, "clean_surface": {"band_edges_on_a_Γ_centred_2x2_mesh_from_the_vacuum_eV": {"r²SCAN+rVV10": [-7.74, -4.99], "HSE06+D3(BJ)": [-8.47, -4.58]}, "the_same_at_the_k_points_of_the_adatom's_runs,_which_can_miss_the_edges": {"r²SCAN+rVV10": [-7.77, -4.86], "HSE06+D3(BJ)": [-8.5, -4.44]}}, "free_atom": {"moment_muB": {"r²SCAN+rVV10": 2.0, "rev-vdW-DF2": 2.0, "PBEsol": 2.0, "HSE06+D3(BJ)": 2.0}, "has_fractional_occupations_in": ["rev-vdW-DF2", "PBEsol"]}, "notes_on_the_results": {"doubts": ["The search in r²SCAN+rVV10 ended with a site or path that DFT hadn't converged and that might change a barrier.", "In r²SCAN+rVV10 the routes are those of an earlier round of the search. The last round's corrected potential lost one of them, or put its site or top at a point that DFT hadn't converged, within 0.1 eV.", "For the lowest site, saddle of the hop in the easiest direction and saddle of the hop in another direction, the program warned in HSE06+D3(BJ) that the gap may close between the k-points.", "For the lowest site, the program warned in HSE06+D3(BJ) that it couldn't confirm the electronic state as the lowest.", "In HSE06+D3(BJ) the spin differs between a site and its saddle. The barrier assumes that it changes freely, and a crossing of the two states elsewhere on the path could lie higher."]}, "run_times": ["r²SCAN+rVV10 relaxation of a clean slab (144 atoms): 575 s on 16 vCPUs (Intel Xeon).", "search for sites and paths on the learned potential PET-MAD-S v1.6.0 (145 atoms): 693 s on 16 vCPUs (Intel Xeon).", "r²SCAN+rVV10 single points that steer the search in the DFT code, 15 runs (145 atoms): 351 to 3,328 s each on 16 vCPUs (AMD EPYC, AMD EPYC 9755, Intel Xeon, Intel Xeon 6975P-C).", "search for sites and paths on the learned potential PET-OMat-S v1.0.0, corrected to the DFT points so far, 24 runs (145 atoms): 1,275 to 5,426 s each on 16 vCPUs (AMD EPYC, Intel Xeon).", "r²SCAN+rVV10 points that settle a minimum, and its search for lower states, in the DFT code, 3 runs (145 atoms): 1,360 to 2,473 s each on 16 vCPUs (AMD EPYC).", "r²SCAN+rVV10 points that settle a saddle, and its search for lower states, in the DFT code, 4 runs (145 atoms): 1,758 to 3,090 s each on 16 vCPUs (AMD EPYC, Intel Xeon).", "r²SCAN+rVV10 points that settle a saddle, and its search for lower states, in the DFT code, 18 runs (145 atoms): 75 to 775 s each on one H100.", "r²SCAN+rVV10 points that settle a minimum, and its search for lower states, in the DFT code (145 atoms): 111 s on one H100.", "r²SCAN+rVV10 single points that steer the search in the DFT code (145 atoms): 30 s on one H100.", "r²SCAN+rVV10 single point of a clean slab, with the search for lower states, in the DFT code (144 atoms): 631 s on 16 vCPUs (Intel Xeon).", "r²SCAN+rVV10 states of a free atom in the DFT code (1 atoms): 298 s on 8 vCPUs (AMD EPYC).", "r²SCAN+rVV10 single point of a clean slab, for its band edges, in the DFT code (144 atoms): 10 s on one H200.", "r²SCAN+rVV10 single points for the adatom's vibrations in the DFT code, 3 runs (145 atoms): 38 to 42 s each on one H100.", "rev-vdW-DF2 relaxation of a clean slab, 2 runs (144 atoms): 95 to 493 s each on 16 vCPUs (AMD EPYC 9755, Intel Xeon).", "rev-vdW-DF2 single point of a clean slab, with the search for lower states, in the DFT code (144 atoms): 409 s on 16 vCPUs (Intel Xeon).", "rev-vdW-DF2 states of a free atom in the DFT code (1 atoms): 73 s on 8 vCPUs (AMD EPYC).", "rev-vdW-DF2 points that settle a minimum, and its search for lower states, in the DFT code, 3 runs (145 atoms): 36 to 83 s each on one H100.", "rev-vdW-DF2 points that settle a saddle, and its search for lower states, in the DFT code, 5 runs (145 atoms): 59 to 92 s each on one H100.", "rev-vdW-DF2 single points that steer the search in the DFT code, 6 runs (145 atoms): 23 to 42 s each on one H100.", "PBEsol relaxation of a clean slab, 2 runs (144 atoms): 51 to 389 s each on 16 vCPUs (AMD EPYC 9755).", "PBEsol single point of a clean slab, with the search for lower states, in the DFT code (144 atoms): 182 s on 16 vCPUs (Intel Xeon 6975P-C).", "PBEsol states of a free atom in the DFT code (1 atoms): 90 s on 8 vCPUs (AMD EPYC).", "PBEsol points that settle a minimum, and its search for lower states, in the DFT code, 3 runs (145 atoms): 31 to 129 s each on one H100.", "PBEsol points that settle a saddle, and its search for lower states, in the DFT code, 15 runs (145 atoms): 44 to 272 s each on one H100.", "PBEsol single points that steer the search in the DFT code, 15 runs (145 atoms): 16 to 53 s each on one H100.", "HSE06+D3(BJ) single point of a clean slab, with the search for lower states, in the DFT code (144 atoms): 79 s on one H100.", "HSE06+D3(BJ) states of a free atom in the DFT code (1 atoms): 177 s on 8 vCPUs (AMD EPYC).", "HSE06+D3(BJ) single point of a clean slab, for its band edges, in the DFT code (144 atoms): 15 s on one H100.", "HSE06+D3(BJ) single points, with the search for lower states, in the DFT code (145 atoms): 437 s on one H100."]}